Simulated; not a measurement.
{"formula": "LaYO3", "space_group": "Ibca", "property": "vacancy", "of": {"defect": "O vacancy", "site": ["O", "16f", 0.1308, 0.1037, 0.8497], "charge": 0}, "method": {"name": "r²SCAN supercell, relaxed in a fixed cell", "program": "dft", "known_error": "In 25 pure metals the vacancy's energy was 0.3 eV from the measured one on average and up to 1.1 eV off, and O's in twelve oxides 0.8 eV and up to 1.9; no alloy or metallic compound was checked, and of magnetic compounds only two oxides, whose O vacancies were 0.3 and 0.9 eV too high."}, "notes": ["It is in a supercell of 80 atoms that repeats every 11.0 Å.", "In the compound the chemical potential of O is at most its element's, and wherever it is lower, the vacancy costs less by as much.", "Only the neutral defect was calculated, though in a crystal with a gap a charged one may cost less.", "An element's sites are numbered in the order in which the structure lists them.", "The remaining notes are on the crystal's structure and ground state.", "The gap in r²SCAN is typically 20 to 30% too narrow, by our tests."], "caution": "The crystal's structure or ground state is in some doubt; see the notes after the results.", "values": {"formation_energy_with_its_atom_put_in_its_element_eV": 6.78, "the_same_with_no_atom_moved_eV": 7.0, "element_as": "O₂ molecules", "change_of_net_moment_muB": 0.0}, "structure": {"cell": {"a": 10.971, "b": 10.992, "c": 11.023}, "sites": [["La", "8a", 0, 0, 0], ["La", "8d", 0.25, 0.2236, 0], ["Y", "8c", 0.2182, 0, 0.25], ["Y", "8e", 0, 0.25, 0.2779], ["O", "16f", 0.098, 0.142, 0.1342], ["O", "16f", 0.1308, 0.1037, 0.8497], ["O", "16f", 0.1404, 0.1262, 0.3907]], "relaxed_in": "r²SCAN", "starting_structure": "an ordered model of a disordered alloy, made by putting other elements into a structure from the Materials Project or the Crystallography Open Database and relaxing it with the learned potential PET-OMat"}, "ground_state": {"method": "r²SCAN", "program": "dft", "energy_above_hull_meV_per_atom": 32, "magnetic_order": "none"}, "notes_on_the_results": {"notes": ["Of the sites that DFT relaxed, the cheapest is O2.", "Relaxing moves the nearest atoms: 2 Y by 0.12 Å outwards on average; 2 La by 0.06 Å outwards on average.", "The crystal's gap in r²SCAN is 4.22 eV, and the vacancy leaves 2.0 electrons in it, about 3.1 eV above the valence band.", "A learned potential (PET-OMat) gave DFT its first guesses, and found no other low minimum by pushing the atoms around this vacancy. Also relaxed: O3, 0.01 eV higher (its largest move is Y's 0.13 Å and its highest filled level lies about 3.2 eV above the valence band); O1, 0.02 eV higher (its largest move is O's 0.13 Å and its highest filled level lies about 3.3 eV above the valence band).", "The remaining notes are on the crystal's structure and ground state.", "Another structure of this formula, one from the Materials Project in space group Pnma, lies 16 meV per atom below the crystal."]}, "run_times": {"this_property": ["The learned potential PET-OMat, relaxations of a supercell with a vacancy (79 atoms, 3 defect positions): 88 s on 16 vCPUs (AMD EPYC).", "r²SCAN relaxation in a fixed cell, 7 runs (4 k-points): from 26 s (80 atoms, 5 steps) to 2.1 min (79 atoms, spin-polarised, 4 steps) on 16 vCPUs (AMD EPYC), summing to 7.3 min.", "r²SCAN single point, 15 runs: from 16 s (79 atoms, 4 k-points) to 7.6 min (79 atoms, 3×3×3 k-mesh, spin-polarised) on 16 vCPUs (AMD EPYC), summing to 28 min.", "r²SCAN single point (40 atoms, 2×2×2 k-mesh): 19 s on 4 vCPUs (AMD EPYC).", "Together these used 9.9 vCPU-hours.", "Its runs, timed or not, include those on the perfect crystal, but not any shared ones behind its element's energy."]}}